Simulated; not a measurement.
{"material": "amorphous Ge₆Se₉₄", "family": "infrared chalcogenide glasses", "design": {"base": "Se", "second": "Ge", "second_percent": 6, "third": null, "third_percent": 0, "fourth": null, "fourth_percent": 0}, "nominal_atomic_percent": {"Ge": 6.0, "Se": 94.0}, "method": "One cell of this glass, which learned potentials quenched from the melt and DFT then relaxed. One cell's values scatter about the glass's. The melts were cooled under a load, which was chosen to bring six trial glasses near their measured densities. So fast a quench leaves more disorder than a real glass has, and the composition may really crystallise or unmix. VASP then calculated the cells in r²SCAN+rVV10 at one k-point, without spin. A cell counts as relaxed if no force is over 0.15 eV/Å. A learned potential proposes how the ions follow a strain or a field, and directions in which it slides are pinned. That can leave one cell's modulus a fifth too high. The moduli are Voigt's averages, an upper bound. Neighbours are counted within 0.4 Å of the sum of their covalent radii but not across four-membered rings, and their means are over the atoms. The mean bond length averages each kind of bond's median. The formation energy is from the elements' crystals and molecules, whose runs had their own cutoff and k-meshes, with no correction. The electrons' responses are plain r²SCAN's. The spectrum is of independent electrons on a finer mesh, with the empty bands raised by HSE06's shift. Tauc's line is fitted where α is 100,000 to 400,000 per cm. The index is at 1550 nm, from that spectrum alone. The index leaves out the defects' absorption, below the Tauc gap or under 0.25 eV in r²SCAN. A nearly gapless cell's index can be a fifth from the others'.", "check_against_measurements": {"summary": "Against measurements on chalcogenide films and glasses, this method's mean error, and its root-mean-square error in a change, were: density 3% low and 4% (32 cases, and 1 with no value); Young's modulus 14% low and 20% (32 cases); index 7% high and 11% (18 cases); dielectric constant κ 4% high and 24% (8 cases, and 2 with no value); Tauc gap 22% low and 29% (27 cases). Over amorphous materials of all sorts, they were 1% high and 2% for 50 bond lengths, and 1% high and 13% for 53 coordination numbers. Between like materials the Tauc gap did no better than predicting no change. There were too few cases to judge dielectric constant κ. No formation energy or thermal conductivity was compared.", "properties": {"density": {"bar": "met", "least_change_taken_as_resolved": "10%"}, "Young's modulus": {"bar": "missed, with an error in a change of 20%, against a bar of 13% and 44% for predicting no change", "least_change_taken_as_resolved": "22%"}, "refractive index": {"bar": "missed, with an error in a change of 11%, against a bar of 3.5% and 22% for predicting no change", "least_change_taken_as_resolved": "13%"}, "mean bond length": {"bar": "missed, with an error in a change of 2.7% among films, against a bar of 2% and 22% for predicting no change", "least_change_taken_as_resolved": "4%"}, "mean coordination number": {"bar": "missed, with an error in a change of 13% (15% among films), against a bar of 10% and 69% for predicting no change", "least_change_taken_as_resolved": "17%"}}, "failed": {"Tauc gap, between like materials": "an error in a change of 29%, against a bar of 9% and 24% for predicting no change"}}, "atoms_in_the_cell": {"Ge": 6, "Se": 94}, "density_g_per_cm3": 4.128, "youngs_modulus_gpa": 10.544, "mean_coordination": 2.12, "mean_bond_length_angstrom": 2.362, "formation_energy_ev_per_atom": 0.037, "bulk_modulus_gpa": 10.193, "shear_modulus_gpa": 3.971, "failures": [], "structure_from_the_learned_potential": {"cubic_cell_side_angstrom": 14.663, "positions_angstrom": {"Ge": [[8.555, 0.134, 1.767], [14.237, 1.796, 4.127], [9.761, 4.967, 10.77], [8.073, 5.815, 7.493], [13.184, 1.694, 11.639], [3.071, 4.495, 10.79]], "Se": [[1.307, 7.991, 0.378], [4.94, 10.697, 3.121], [12.245, 2.314, 13.736], [13.727, 11.901, 7.593], [7.277, 8.947, 14.035], [1.018, 1.887, 0.978], [5.394, 0.779, 5.715], [7.764, 1.127, 9.891], [1.165, 9.183, 6.567], [14.462, 13.471, 12.943], [13.984, 14.032, 8.601], [0.989, 6.099, 4.856], [8.137, 13.096, 3.383], [10.288, 14.3, 0.195], [9.238, 1.437, 11.69], [6.105, 6.998, 6.832], [9.622, 3.576, 1.736], [8.334, 4.043, 5.914], [2.917, 14.05, 13.893], [0.912, 4.176, 11.739], [6.012, 12.118, 14.599], [1.682, 2.386, 3.214], [11.229, 9.969, 12.96], [3.586, 4.264, 6.003], [2.974, 6.745, 9.939], [10.195, 9.803, 1.593], [0.173, 11.219, 12.512], [11.521, 11.475, 6.88], [14.111, 2.453, 6.403], [4.843, 3.623, 2.476], [6.796, 0.959, 0.4], [12.45, 14.105, 11.783], [8.53, 5.516, 2.346], [8.938, 12.481, 9.461], [7.69, 9.997, 5.392], [3.105, 1.62, 14.657], [7.143, 7.8, 4.877], [2.466, 7.227, 6.324], [12.469, 2.871, 2.964], [13.813, 5.867, 6.268], [11.988, 4.75, 9.962], [14.399, 9.685, 0.833], [2.411, 12.157, 5.661], [4.297, 7.96, 11.447], [11.345, 11.729, 4.553], [7.944, 9.288, 1.599], [1.337, 10.329, 4.552], [9.969, 2.904, 7.164], [3.183, 4.703, 1.1], [6.401, 8.286, 10.469], [11.687, 7.705, 12.771], [12.12, 4.643, 13.951], [7.678, 4.894, 9.619], [4.129, 5.785, 13.893], [4.484, 8.359, 2.587], [9.995, 10.379, 9.562], [0.911, 1.793, 11.75], [13.762, 13.753, 1.747], [1.55, 11.027, 10.607], [10.143, 13.743, 4.469], [11.932, 10.682, 10.812], [6.82, 11.965, 10.357], [4.823, 4.135, 12.343], [5.12, 4.967, 4.364], [2.497, 13.92, 4.135], [5.793, 13.948, 7.475], [3.626, 11.762, 11.36], [5.431, 10.791, 5.355], [13.34, 8.965, 2.813], [5.045, 3.501, 7.794], [3.578, 13.66, 8.312], [3.277, 2.769, 9.124], [9.872, 7.312, 7.697], [8.954, 3.62, 12.564], [9.071, 0.897, 7.914], [12.377, 2.501, 9.54], [9.868, 7.291, 11.26], [7.837, 6.674, 13.683], [6.756, 5.595, 0.781], [4.82, 14.222, 3.785], [13.783, 14.121, 4.104], [6.23, 10.116, 9.026], [8.735, 1.972, 3.258], [11.727, 12.754, 1.207], [13.269, 5.06, 2.756], [3.535, 8.782, 0.512], [14.014, 5.232, 0.51], [0.749, 0.733, 7.339], [3.627, 14.008, 10.614], [3.85, 12.709, 0.849], [11.422, 7.784, 2.155], [6.645, 13.983, 13.401], [12.746, 7.995, 6.019], [10.564, 7.5, 5.408]]}}, "structure_relaxed_by_dft": {"cubic_cell_side_angstrom": 14.676, "positions_angstrom": {"Ge": [[8.591, 0.313, 1.523], [14.202, 1.639, 4.134], [9.644, 5.037, 10.816], [7.986, 5.772, 7.48], [13.31, 1.906, 11.664], [3.037, 4.769, 10.723]], "Se": [[1.392, 8.117, 0.601], [4.769, 10.782, 3.404], [12.179, 2.477, 13.652], [13.423, 11.807, 6.932], [7.368, 8.961, 14.147], [1.059, 1.649, 0.998], [5.75, 0.63, 5.574], [7.858, 1.142, 9.831], [1.075, 8.949, 6.97], [14.588, 13.684, 13.109], [13.334, 13.694, 8.369], [1.064, 6.049, 4.936], [7.787, 13.083, 2.744], [10.153, 14.409, 14.49], [9.325, 1.555, 11.622], [6.039, 7.0, 6.843], [9.822, 3.582, 1.608], [8.236, 4.016, 5.865], [2.9, 13.631, 13.98], [0.839, 4.607, 11.618], [6.317, 12.458, 14.409], [1.731, 1.912, 3.299], [11.383, 10.012, 12.979], [3.54, 4.053, 6.015], [3.042, 7.044, 9.928], [10.396, 9.631, 1.369], [0.328, 11.428, 12.586], [11.218, 11.172, 6.444], [14.096, 2.304, 6.416], [4.842, 3.539, 2.493], [6.825, 1.438, 0.375], [12.701, 14.272, 11.763], [8.626, 5.433, 2.314], [9.153, 12.521, 9.56], [7.766, 9.873, 5.256], [3.093, 1.205, 14.659], [7.145, 7.632, 4.862], [2.413, 7.03, 6.632], [12.65, 3.025, 2.982], [13.78, 5.731, 6.148], [11.861, 4.872, 9.971], [14.645, 9.927, 1.158], [2.515, 11.973, 6.307], [4.238, 8.201, 11.585], [10.741, 11.744, 4.229], [8.099, 9.215, 1.66], [1.448, 10.213, 5.047], [9.981, 2.978, 7.055], [3.126, 4.442, 1.102], [6.426, 8.297, 10.714], [11.711, 7.757, 12.612], [12.355, 4.822, 13.889], [7.611, 4.834, 9.612], [4.034, 5.77, 14.063], [4.634, 8.429, 2.744], [10.407, 10.525, 9.521], [0.968, 2.256, 12.009], [13.441, 13.683, 1.746], [1.338, 11.313, 10.472], [9.049, 13.412, 4.692], [12.237, 10.887, 10.927], [7.227, 11.841, 10.709], [4.693, 4.26, 12.346], [4.882, 4.998, 4.349], [2.459, 13.8, 4.805], [5.932, 13.993, 7.472], [3.6, 11.726, 10.792], [5.573, 10.673, 5.577], [13.46, 9.072, 3.008], [5.073, 3.426, 7.803], [3.666, 14.34, 8.226], [3.284, 2.908, 9.19], [9.795, 7.273, 7.604], [8.82, 3.654, 12.584], [9.215, 0.952, 7.893], [12.502, 2.666, 9.558], [9.795, 7.394, 11.185], [7.734, 6.656, 13.693], [6.755, 5.587, 0.86], [4.661, 13.969, 3.939], [13.261, 14.135, 4.084], [6.484, 10.104, 9.253], [9.409, 1.813, 3.166], [11.398, 12.816, 1.019], [13.697, 5.096, 2.638], [3.645, 8.799, 0.675], [14.358, 5.088, 0.359], [0.309, 0.461, 7.595], [3.779, 14.078, 10.521], [4.162, 12.461, 0.84], [11.721, 7.767, 2.081], [6.451, 14.496, 13.361], [12.717, 7.877, 6.013], [10.536, 7.375, 5.33]]}}, "run_times": ["melt and quench on a learned NEP in LAMMPS, and an anneal on PET-MAD-S 1.6, 6 runs (100 atoms): 904 to 954 s each on 4 vCPUs (AMD EPYC).", "r²SCAN+rVV10 relaxation in VASP, 6 runs (100 atoms): 637 to 1,082 s each on 16 vCPUs (AMD EPYC, Intel Xeon).", "r²SCAN response to a field in VASP, 2 runs (100 atoms): 2,117 to 2,390 s each on 16 vCPUs (AMD EPYC).", "r²SCAN+rVV10 force constants in VASP, 2 runs (100 atoms): 416 to 442 s each on 16 vCPUs (Intel Xeon).", "r²SCAN+rVV10 elastic constants in VASP, 6 runs (100 atoms): 895 to 1,852 s each on 16 vCPUs (AMD EPYC, Intel Xeon).", "HSE06 levels in VASP, 4 runs (100 atoms): 162 to 1,899 s each on 16 vCPUs (AMD EPYC, Intel Xeon).", "r²SCAN optical spectrum in VASP, 4 runs (100 atoms): 315 to 759 s each on 16 vCPUs (AMD EPYC, Intel Xeon).", "r²SCAN response to a field in VASP, with no result, 2 runs: 88 to 89 s each on 16 vCPUs (Intel Xeon)."]}